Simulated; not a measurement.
{"formula": "LiEuTiO4", "space_group": "Pbcm", "property": "effective masses", "method": {"name": "r²SCAN without spin–orbit coupling or phonons, as the bare bands' conductivity masses, averaged over each edge's carriers at 300 K", "program": "The DFT code and BoltzTraP2 26.3.1", "known_error": "Our tests don't cover masses that fail their checks, or that are from a gap under 0.1 eV."}, "notes": ["Carrier masses, by BoltzTraP2 on the DFT code's bands in r²SCAN without spin–orbit coupling, whose gap is 0.09 eV. They are averaged over the carriers in all of a band edge's valleys at 300 K, with one relaxation time. The figures in these notes are only a guide, and aren't given as values.", "Values are capped at 50 mₑ. A heavier mass is only rough, and the interpolation's noise can make it far too light.", "The remaining notes are on the crystal's structure and ground state.", "r²SCAN puts Eu's filled 4f levels too high, which narrows the gap of a compound of divalent Eu or closes it, and its volume can be 5% too small. It also binds trivalent Eu too weakly, by about 0.6 eV for each Eu atom beyond its usual error, in our test against measurement.", "Beside the open 4f shell of trivalent Ce, Eu or Yb, the gap in r²SCAN usually opens at the 4f levels, and was 4 to 8 times too narrow in our tests on five oxides.", "r²SCAN can choose the wrong magnetic order, or give one to a crystal that really has none."], "caution": "Some of these results are doubtful; see the notes after them.", "values": {"electron_mass_mₑ": null, "hole_mass_mₑ": null}, "structure": {"cell": {"a": 11.447, "b": 5.384, "c": 5.307}, "sites": [["Li", "4c", -0.0135, 0.25, 0], ["Eu", "4d", 0.3813, 0.5221, 0.25], ["Ti", "4d", 0.2122, 0.0081, 0.25], ["O", "4c", 0.2615, 0.25, 0], ["O", "4c", 0.7649, 0.25, 0], ["O", "4d", 0.0581, 0.0245, 0.25], ["O", "4d", 0.4239, 0.9453, 0.25]], "relaxed_in": "r²SCAN", "starting_structure": "a measured one from the Crystallography Open Database"}, "ground_state": {"method": "r²SCAN", "program": "dft", "energy_above_hull_meV_per_atom": 50, "magnetic_order": "ferromagnetic", "kind_of_order_is_decided_in_this_method": false}, "notes_on_the_results": {"notes": ["Electrons, whose edge lies at Γ: 4.02 mₑ along b, 12.8 along c and 13000 along a, with a harmonic mean of 9.17. Their density-of-states mass, that of one band with both spins which would hold as many carriers as all their valleys do, is 4.73 mₑ. At the edge's own wavevector, the next band of its spin lies 0.21 eV higher. Among the states within 0.1 eV of the edge, that vertical distance falls to about 0.02 eV. The other spin's edge lies about 2.02 eV higher.", "Holes, whose edge lies at Γ: 0.85 mₑ along c, 1.85 along b and 24000 along a, with a harmonic mean of 1.75. Their density-of-states mass, that of one band with both spins which would hold as many carriers as all their valleys do, is 1.57 mₑ. At the edge's own wavevector, the next band of its spin lies 0.23 eV lower. Among the states within 0.1 eV of the edge, that vertical distance falls to about 0.15 eV. The other spin's edge lies about 0.84 eV lower.", "With a gap under 0.1 eV the masses are unsure, since a slight error in the levels could close it, or change a light mass greatly.", "The remaining notes are on the crystal's structure and ground state.", "Its Eu has a moment of about 6 μB, which marks it as trivalent, or nearly so. The real trivalent ion has no moment in its ground state, since its orbital moment, which is left out here, cancels its spin. r²SCAN also puts its one empty majority-spin 4f level at or just above the Fermi level, which closes any real gap or makes it far too narrow.", "The magnetic order is undecided, since the lowest states are too close to rank with confidence."]}, "run_times": {"this_property": ["r²SCAN single point with band energies, 7 runs (28 atoms, 320 k-points, spin-polarised): from 54 s (bands at 40 k-points) to 89 s (bands at 112 k-points) on 16 vCPUs (AMD EPYC), summing to 8.6 min.", "BoltzTraP2, band interpolation and Boltzmann transport (28 atoms, 9 bands, 270 irreducible k-points): 4 s on 4 vCPUs (AMD EPYC).", "Together these used 2.3 vCPU-hours."]}}